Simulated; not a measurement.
{"series": "XPS lines: the dangling bond left at site 174 in a stack of Si₃N₄ on the polar faces of Al₀.₂₅Ga₀.₇₅N, and in stacks of the same bonding, by the channel's share of Al", "what_changes": "the channel's share of Al. The atom with the hole differs too, as each member says", "about": "These values are gathered from the members' own records, and the series may have further members that aren't given here. A pair of members is compared in the methods that have both. The methods disagree on it if two put it in opposite orders, each by more than any stated margin, and it's otherwise too close to tell if one is within that margin. Signs are counted likewise. A percentage is null where the mean size is within the margin. Agreement between methods doesn't show that they're right.", "quantities": [{"quantity": "the change that the defect makes in an atom's Ga 2p binding energy, in eV, with the defect in charge −1", "methods_and_checks": [{"for": ["0%: a dangling bond on N, backed by three Ga (built at H174), 0.9 Å into the GaN from interface 2: Ga26, 1.8 Å from the defect's centre, with bonds to four N"], "about": "XPS binding energies by ΔSCF in VASP 6.6.1, with plane waves to 420 eV and PAW potentials, in the screened hybrid HSE06, the meta-GGA r²SCAN and the GGA PBEsol, each self-consistent. A binding energy is the total energy with one core electron taken from one atom, less the ground state's, with the atoms held. The valence electrons relax about the hole. The hole is spherical and has no spin, and the other core electrons are frozen, so there are no multiplets, spin–orbit splittings, satellites or widths. The structures were relaxed beforehand in our DFT code's HSE06. The runs have the one k-point (¼, ¼, ¼). The electron leaves the cell, and the hole's periodic images are removed by this study's own solution of Komsa and Pasquarello's model, with the layers' calculated optical permittivities. That leaves a lone hole at its nearest interface, with the thick layer on each side going on for ever, and with any layer of under 8.5 Å between them as it is. No layer has free carriers. The defect has the lowest form that a search found near its site, from starts that were built by rule or proposed by learned potentials. It's named as it was built, and its bonds show what it became. Only a few of the added and near atoms have a hole. Most near ones were picked for a bond to an added atom or for the largest change of their potential in our DFT code, so they aren't typical. Each charge has the spin that a search for lower electronic states found in our DFT code, and keeps it with the hole. Of the charges that stayed at the defect, those given are up to three that HSE06 has lowest as the Fermi level crosses the gap of GaN, with the one at its top, and the neutral one of a bare O vacancy. None under −4 was tried, and those over +4 only for some impurities and added protons. The defect's own images are removed by that model too, with static permittivities, and its cell is lined up with the clean stack at the far atoms. Each binding energy is calculated as a difference from the same line in a gas. A shift uses no measured value. The valence edge of GaN is its bulk's, at the layer's middle in the clean stack, in each functional's own bands, and a crystal's includes spin–orbit coupling. Its distance from this cell's last filled level is our DFT code's, with r²SCAN's for PBEsol. A measurement from the Fermi level is higher by that level's height over the edge. Against measurements, this study's HSE06 values (r²SCAN's at metals) were off on average by 0.32 eV (28.4%) in 55 shifts of atoms at interfaces or defects (with the right sign in 50 of the 51 of 0.3 eV or more), 0.33 eV (12.1%) in 16 shifts between layers (with the right sign in 16 of the 16 of 0.3 eV or more) and 0.42 eV (42% of a typical shift of 1 eV) in 38 lines counted from another element's or from a metal's Fermi level. Our marks are 25% with nine right signs in ten for each of the first two groups, and 0.5 eV for the third. By those, the first misses. Without GeO₂'s values, whose miss led us to change Ge's PAW file, the first group was 0.29 eV (26.6%) off, and the first misses. 49 more measured values have no calculated one. A measured peak's assignment to a bonding is itself often inferred, and some were measured on another shell, as Ga's and Ge's 3d. Of the shifts in the first two groups, Ga's 6 were 0.39 eV (55%) off, too small. As a test of the frozen core, HSE06's shifts between gas molecules were set against all-electron ΔSCF in PySCF: Ga 2p was, on average over 2 shifts, 0.08 eV (5%) too large. Each value is one atom's, in one small model, and atoms of one bonding differ by a few tenths of an eV in a glass. The core is frozen but for the hole."}, {"for": ["25%: a dangling bond on N, backed by three Ga (built at H174), 1.0 Å into the Al₀.₂₅Ga₀.₇₅N from interface 2: Ga27, 1.8 Å from the defect's centre, with bonds to four N"], "about": "XPS binding energies by ΔSCF in VASP 6.6.1, with plane waves to 420 eV and PAW potentials, in the screened hybrid HSE06, the meta-GGA r²SCAN and the GGA PBEsol, each self-consistent. A binding energy is the total energy with one core electron taken from one atom, less the ground state's, with the atoms held. The valence electrons relax about the hole. The hole is spherical and has no spin, and the other core electrons are frozen, so there are no multiplets, spin–orbit splittings, satellites or widths. The structures were relaxed beforehand in our DFT code's HSE06. The runs have the one k-point (¼, ¼, ¼). The electron leaves the cell, and the hole's periodic images are removed by this study's own solution of Komsa and Pasquarello's model, with the layers' calculated optical permittivities. That leaves a lone hole at its nearest interface, with the thick layer on each side going on for ever, and with any layer of under 8.5 Å between them as it is. No layer has free carriers. The defect has the lowest form that a search found near its site, from starts that were built by rule or proposed by learned potentials. It's named as it was built, and its bonds show what it became. Only a few of the added and near atoms have a hole. Most near ones were picked for a bond to an added atom or for the largest change of their potential in our DFT code, so they aren't typical. Each charge has the spin that a search for lower electronic states found in our DFT code, and keeps it with the hole. Of the charges that stayed at the defect, those given are up to three that HSE06 has lowest as the Fermi level crosses the gap of Al₀.₂₅Ga₀.₇₅N, with the one at its top, and the neutral one of a bare O vacancy. None under −4 was tried, and those over +4 only for some impurities and added protons. The defect's own images are removed by that model too, with static permittivities, and its cell is lined up with the clean stack at the far atoms. Each binding energy is calculated as a difference from the same line in a gas. A shift uses no measured value. The valence edge of Al₀.₂₅Ga₀.₇₅N is its bulk's, at the layer's middle in the clean stack, in each functional's own bands, and a crystal's includes spin–orbit coupling. Its distance from this cell's last filled level is our DFT code's, with r²SCAN's for PBEsol. A measurement from the Fermi level is higher by that level's height over the edge. Against measurements, this study's HSE06 values (r²SCAN's at metals) were off on average by 0.32 eV (28.4%) in 55 shifts of atoms at interfaces or defects (with the right sign in 50 of the 51 of 0.3 eV or more), 0.33 eV (12.1%) in 16 shifts between layers (with the right sign in 16 of the 16 of 0.3 eV or more) and 0.42 eV (42% of a typical shift of 1 eV) in 38 lines counted from another element's or from a metal's Fermi level. Our marks are 25% with nine right signs in ten for each of the first two groups, and 0.5 eV for the third. By those, the first misses. Without GeO₂'s values, whose miss led us to change Ge's PAW file, the first group was 0.29 eV (26.6%) off, and the first misses. 49 more measured values have no calculated one. A measured peak's assignment to a bonding is itself often inferred, and some were measured on another shell, as Ga's and Ge's 3d. Of the shifts in the first two groups, Ga's 6 were 0.39 eV (55%) off, too small. As a test of the frozen core, HSE06's shifts between gas molecules were set against all-electron ΔSCF in PySCF: Ga 2p was, on average over 2 shifts, 0.08 eV (5%) too large. Each value is one atom's, in one small model, and atoms of one bonding differ by a few tenths of an eV in a glass. The core is frozen but for the hole."}], "members": [{"member": "0%: a dangling bond on N, backed by three Ga (built at H174), 0.9 Å into the GaN from interface 2: Ga26, 1.8 Å from the defect's centre, with bonds to four N", "HSE06": -0.99, "r²SCAN": -0.96, "PBEsol": -0.9}, {"member": "25%: a dangling bond on N, backed by three Ga (built at H174), 1.0 Å into the Al₀.₂₅Ga₀.₇₅N from interface 2: Ga27, 1.8 Å from the defect's centre, with bonds to four N", "HSE06": -0.97, "r²SCAN": -0.95, "PBEsol": -0.89}], "agreement": {"margin": 0.1, "all methods": {"on_each_member's_sign": {"agree": 2, "disagree": 0}, "on_each_pair's_order": {"agree": 0, "disagree": 0, "too_close_to_tell": 1}}, "r²SCAN against HSE06": {"on_each_member's_sign": {"agree": 2, "disagree": 0}, "on_each_pair's_order": {"agree": 0, "disagree": 0, "too_close_to_tell": 1}, "mean_difference": 0.025, "mean_absolute_difference_as_percent_of_the_mean_size": 2.6, "mean_absolute_difference_in_changes_between_members_as_percent_of_their_mean_size": null}, "PBEsol against HSE06": {"on_each_member's_sign": {"agree": 2, "disagree": 0}, "on_each_pair's_order": {"agree": 0, "disagree": 0, "too_close_to_tell": 1}, "mean_difference": 0.085, "mean_absolute_difference_as_percent_of_the_mean_size": 8.7, "mean_absolute_difference_in_changes_between_members_as_percent_of_their_mean_size": null}}}, {"quantity": "the change that the defect makes in an atom's N 1s binding energy, in eV, with the defect in charge −1", "methods_and_checks": [{"for": ["0%: a dangling bond on N, backed by three Ga (built at H174), 0.9 Å into the GaN from interface 2: N13, 0.0 Å from the defect's centre, with bonds to three Ga"], "about": "XPS binding energies by ΔSCF in VASP 6.6.1, with plane waves to 420 eV and PAW potentials, in the screened hybrid HSE06, the meta-GGA r²SCAN and the GGA PBEsol, each self-consistent. A binding energy is the total energy with one core electron taken from one atom, less the ground state's, with the atoms held. The valence electrons relax about the hole. The hole is spherical and has no spin, and the other core electrons are frozen, so there are no multiplets, spin–orbit splittings, satellites or widths. The structures were relaxed beforehand in our DFT code's HSE06. The runs have the one k-point (¼, ¼, ¼). The electron leaves the cell, and the hole's periodic images are removed by this study's own solution of Komsa and Pasquarello's model, with the layers' calculated optical permittivities. That leaves a lone hole at its nearest interface, with the thick layer on each side going on for ever, and with any layer of under 8.5 Å between them as it is. No layer has free carriers. The defect has the lowest form that a search found near its site, from starts that were built by rule or proposed by learned potentials. It's named as it was built, and its bonds show what it became. Only a few of the added and near atoms have a hole. Most near ones were picked for a bond to an added atom or for the largest change of their potential in our DFT code, so they aren't typical. Each charge has the spin that a search for lower electronic states found in our DFT code, and keeps it with the hole. Of the charges that stayed at the defect, those given are up to three that HSE06 has lowest as the Fermi level crosses the gap of GaN, with the one at its top, and the neutral one of a bare O vacancy. None under −4 was tried, and those over +4 only for some impurities and added protons. The defect's own images are removed by that model too, with static permittivities, and its cell is lined up with the clean stack at the far atoms. Each binding energy is calculated as a difference from the same line in a gas, and put on an absolute scale by the measured N 1s at 405.56 eV in NH₃ (as given in Huang, J. Chem. Theory Comput., 20, 7990, 2024). A shift uses no measured value. The valence edge of GaN is its bulk's, at the layer's middle in the clean stack, in each functional's own bands, and a crystal's includes spin–orbit coupling. Its distance from this cell's last filled level is our DFT code's, with r²SCAN's for PBEsol. A measurement from the Fermi level is higher by that level's height over the edge. Against measurements, this study's HSE06 values (r²SCAN's at metals) were off on average by 0.32 eV (28.4%) in 55 shifts of atoms at interfaces or defects (with the right sign in 50 of the 51 of 0.3 eV or more), 0.33 eV (12.1%) in 16 shifts between layers (with the right sign in 16 of the 16 of 0.3 eV or more) and 0.42 eV (42% of a typical shift of 1 eV) in 38 lines counted from another element's or from a metal's Fermi level. Our marks are 25% with nine right signs in ten for each of the first two groups, and 0.5 eV for the third. By those, the first misses. Without GeO₂'s values, whose miss led us to change Ge's PAW file, the first group was 0.29 eV (26.6%) off, and the first misses. 49 more measured values have no calculated one. A measured peak's assignment to a bonding is itself often inferred, and some were measured on another shell, as Ga's and Ge's 3d. As a test of the frozen core, HSE06's shifts between gas molecules were set against all-electron ΔSCF in PySCF: N 1s was, on average over 5 shifts, 0.07 eV (2%) off. Each value is one atom's, in one small model, and atoms of one bonding differ by a few tenths of an eV in a glass. The core is frozen but for the hole."}, {"for": ["25%: a dangling bond on N, backed by three Ga (built at H174), 1.0 Å into the Al₀.₂₅Ga₀.₇₅N from interface 2: N13, 0.0 Å from the defect's centre, with bonds to three Ga"], "about": "XPS binding energies by ΔSCF in VASP 6.6.1, with plane waves to 420 eV and PAW potentials, in the screened hybrid HSE06, the meta-GGA r²SCAN and the GGA PBEsol, each self-consistent. A binding energy is the total energy with one core electron taken from one atom, less the ground state's, with the atoms held. The valence electrons relax about the hole. The hole is spherical and has no spin, and the other core electrons are frozen, so there are no multiplets, spin–orbit splittings, satellites or widths. The structures were relaxed beforehand in our DFT code's HSE06. The runs have the one k-point (¼, ¼, ¼). The electron leaves the cell, and the hole's periodic images are removed by this study's own solution of Komsa and Pasquarello's model, with the layers' calculated optical permittivities. That leaves a lone hole at its nearest interface, with the thick layer on each side going on for ever, and with any layer of under 8.5 Å between them as it is. No layer has free carriers. The defect has the lowest form that a search found near its site, from starts that were built by rule or proposed by learned potentials. It's named as it was built, and its bonds show what it became. Only a few of the added and near atoms have a hole. Most near ones were picked for a bond to an added atom or for the largest change of their potential in our DFT code, so they aren't typical. Each charge has the spin that a search for lower electronic states found in our DFT code, and keeps it with the hole. Of the charges that stayed at the defect, those given are up to three that HSE06 has lowest as the Fermi level crosses the gap of Al₀.₂₅Ga₀.₇₅N, with the one at its top, and the neutral one of a bare O vacancy. None under −4 was tried, and those over +4 only for some impurities and added protons. The defect's own images are removed by that model too, with static permittivities, and its cell is lined up with the clean stack at the far atoms. Each binding energy is calculated as a difference from the same line in a gas, and put on an absolute scale by the measured N 1s at 405.56 eV in NH₃ (as given in Huang, J. Chem. Theory Comput., 20, 7990, 2024). A shift uses no measured value. The valence edge of Al₀.₂₅Ga₀.₇₅N is its bulk's, at the layer's middle in the clean stack, in each functional's own bands, and a crystal's includes spin–orbit coupling. Its distance from this cell's last filled level is our DFT code's, with r²SCAN's for PBEsol. A measurement from the Fermi level is higher by that level's height over the edge. Against measurements, this study's HSE06 values (r²SCAN's at metals) were off on average by 0.32 eV (28.4%) in 55 shifts of atoms at interfaces or defects (with the right sign in 50 of the 51 of 0.3 eV or more), 0.33 eV (12.1%) in 16 shifts between layers (with the right sign in 16 of the 16 of 0.3 eV or more) and 0.42 eV (42% of a typical shift of 1 eV) in 38 lines counted from another element's or from a metal's Fermi level. Our marks are 25% with nine right signs in ten for each of the first two groups, and 0.5 eV for the third. By those, the first misses. Without GeO₂'s values, whose miss led us to change Ge's PAW file, the first group was 0.29 eV (26.6%) off, and the first misses. 49 more measured values have no calculated one. A measured peak's assignment to a bonding is itself often inferred, and some were measured on another shell, as Ga's and Ge's 3d. As a test of the frozen core, HSE06's shifts between gas molecules were set against all-electron ΔSCF in PySCF: N 1s was, on average over 5 shifts, 0.07 eV (2%) off. Each value is one atom's, in one small model, and atoms of one bonding differ by a few tenths of an eV in a glass. The core is frozen but for the hole."}], "members": [{"member": "0%: a dangling bond on N, backed by three Ga (built at H174), 0.9 Å into the GaN from interface 2: N13, 0.0 Å from the defect's centre, with bonds to three Ga", "HSE06": -2.46, "r²SCAN": -2.41, "PBEsol": -2.24}, {"member": "25%: a dangling bond on N, backed by three Ga (built at H174), 1.0 Å into the Al₀.₂₅Ga₀.₇₅N from interface 2: N13, 0.0 Å from the defect's centre, with bonds to three Ga", "HSE06": -2.44, "r²SCAN": -2.4, "PBEsol": -2.22}], "agreement": {"margin": 0.1, "all methods": {"on_each_member's_sign": {"agree": 2, "disagree": 0}, "on_each_pair's_order": {"agree": 0, "disagree": 0, "too_close_to_tell": 1}}, "r²SCAN against HSE06": {"on_each_member's_sign": {"agree": 2, "disagree": 0}, "on_each_pair's_order": {"agree": 0, "disagree": 0, "too_close_to_tell": 1}, "mean_difference": 0.045, "mean_absolute_difference_as_percent_of_the_mean_size": 1.8, "mean_absolute_difference_in_changes_between_members_as_percent_of_their_mean_size": null}, "PBEsol against HSE06": {"on_each_member's_sign": {"agree": 2, "disagree": 0}, "on_each_pair's_order": {"agree": 0, "disagree": 0, "too_close_to_tell": 1}, "mean_difference": 0.22, "mean_absolute_difference_as_percent_of_the_mean_size": 9.0, "mean_absolute_difference_in_changes_between_members_as_percent_of_their_mean_size": null}}}, {"quantity": "the change that the defect makes in an atom's Ga 2p binding energy, in eV, with the defect in charge 0", "methods_and_checks": [{"for": ["0%: a dangling bond on N, backed by three Ga (built at H174), 1.0 Å into the GaN from interface 2: Ga26, 1.9 Å from the defect's centre, with bonds to four N"], "about": "XPS binding energies by ΔSCF in VASP 6.6.1, with plane waves to 420 eV and PAW potentials, in the screened hybrid HSE06, the meta-GGA r²SCAN and the GGA PBEsol, each self-consistent. A binding energy is the total energy with one core electron taken from one atom, less the ground state's, with the atoms held. The valence electrons relax about the hole. The hole is spherical and has no spin, and the other core electrons are frozen, so there are no multiplets, spin–orbit splittings, satellites or widths. The structures were relaxed beforehand in our DFT code's HSE06. The runs have the one k-point (¼, ¼, ¼). The electron leaves the cell, and the hole's periodic images are removed by this study's own solution of Komsa and Pasquarello's model, with the layers' calculated optical permittivities. That leaves a lone hole at its nearest interface, with the thick layer on each side going on for ever, and with any layer of under 8.5 Å between them as it is. No layer has free carriers. The defect has the lowest form that a search found near its site, from starts that were built by rule or proposed by learned potentials. It's named as it was built, and its bonds show what it became. Only a few of the added and near atoms have a hole. Most near ones were picked for a bond to an added atom or for the largest change of their potential in our DFT code, so they aren't typical. Each charge has the spin that a search for lower electronic states found in our DFT code, and keeps it with the hole. Of the charges that stayed at the defect, those given are up to three that HSE06 has lowest as the Fermi level crosses the gap of GaN, with the one at its top, and the neutral one of a bare O vacancy. None under −4 was tried, and those over +4 only for some impurities and added protons. The defect's own images are removed by that model too, with static permittivities, and its cell is lined up with the clean stack at the far atoms. Each binding energy is calculated as a difference from the same line in a gas. A shift uses no measured value. The valence edge of GaN is its bulk's, at the layer's middle in the clean stack, in each functional's own bands, and a crystal's includes spin–orbit coupling. Its distance from this cell's last filled level is our DFT code's, with r²SCAN's for PBEsol. A measurement from the Fermi level is higher by that level's height over the edge. Against measurements, this study's HSE06 values (r²SCAN's at metals) were off on average by 0.32 eV (28.4%) in 55 shifts of atoms at interfaces or defects (with the right sign in 50 of the 51 of 0.3 eV or more), 0.33 eV (12.1%) in 16 shifts between layers (with the right sign in 16 of the 16 of 0.3 eV or more) and 0.42 eV (42% of a typical shift of 1 eV) in 38 lines counted from another element's or from a metal's Fermi level. Our marks are 25% with nine right signs in ten for each of the first two groups, and 0.5 eV for the third. By those, the first misses. Without GeO₂'s values, whose miss led us to change Ge's PAW file, the first group was 0.29 eV (26.6%) off, and the first misses. 49 more measured values have no calculated one. A measured peak's assignment to a bonding is itself often inferred, and some were measured on another shell, as Ga's and Ge's 3d. Of the shifts in the first two groups, Ga's 6 were 0.39 eV (55%) off, too small. As a test of the frozen core, HSE06's shifts between gas molecules were set against all-electron ΔSCF in PySCF: Ga 2p was, on average over 2 shifts, 0.08 eV (5%) too large. Each value is one atom's, in one small model, and atoms of one bonding differ by a few tenths of an eV in a glass. The core is frozen but for the hole."}, {"for": ["25%: a dangling bond on N, backed by three Ga (built at H174), 1.0 Å into the Al₀.₂₅Ga₀.₇₅N from interface 2: Ga27, 1.9 Å from the defect's centre, with bonds to four N"], "about": "XPS binding energies by ΔSCF in VASP 6.6.1, with plane waves to 420 eV and PAW potentials, in the screened hybrid HSE06, the meta-GGA r²SCAN and the GGA PBEsol, each self-consistent. A binding energy is the total energy with one core electron taken from one atom, less the ground state's, with the atoms held. The valence electrons relax about the hole. The hole is spherical and has no spin, and the other core electrons are frozen, so there are no multiplets, spin–orbit splittings, satellites or widths. The structures were relaxed beforehand in our DFT code's HSE06. The runs have the one k-point (¼, ¼, ¼). The electron leaves the cell, and the hole's periodic images are removed by this study's own solution of Komsa and Pasquarello's model, with the layers' calculated optical permittivities. That leaves a lone hole at its nearest interface, with the thick layer on each side going on for ever, and with any layer of under 8.5 Å between them as it is. No layer has free carriers. The defect has the lowest form that a search found near its site, from starts that were built by rule or proposed by learned potentials. It's named as it was built, and its bonds show what it became. Only a few of the added and near atoms have a hole. Most near ones were picked for a bond to an added atom or for the largest change of their potential in our DFT code, so they aren't typical. Each charge has the spin that a search for lower electronic states found in our DFT code, and keeps it with the hole. Of the charges that stayed at the defect, those given are up to three that HSE06 has lowest as the Fermi level crosses the gap of Al₀.₂₅Ga₀.₇₅N, with the one at its top, and the neutral one of a bare O vacancy. None under −4 was tried, and those over +4 only for some impurities and added protons. The defect's own images are removed by that model too, with static permittivities, and its cell is lined up with the clean stack at the far atoms. Each binding energy is calculated as a difference from the same line in a gas. A shift uses no measured value. The valence edge of Al₀.₂₅Ga₀.₇₅N is its bulk's, at the layer's middle in the clean stack, in each functional's own bands, and a crystal's includes spin–orbit coupling. Its distance from this cell's last filled level is our DFT code's, with r²SCAN's for PBEsol. A measurement from the Fermi level is higher by that level's height over the edge. Against measurements, this study's HSE06 values (r²SCAN's at metals) were off on average by 0.32 eV (28.4%) in 55 shifts of atoms at interfaces or defects (with the right sign in 50 of the 51 of 0.3 eV or more), 0.33 eV (12.1%) in 16 shifts between layers (with the right sign in 16 of the 16 of 0.3 eV or more) and 0.42 eV (42% of a typical shift of 1 eV) in 38 lines counted from another element's or from a metal's Fermi level. Our marks are 25% with nine right signs in ten for each of the first two groups, and 0.5 eV for the third. By those, the first misses. Without GeO₂'s values, whose miss led us to change Ge's PAW file, the first group was 0.29 eV (26.6%) off, and the first misses. 49 more measured values have no calculated one. A measured peak's assignment to a bonding is itself often inferred, and some were measured on another shell, as Ga's and Ge's 3d. Of the shifts in the first two groups, Ga's 6 were 0.39 eV (55%) off, too small. As a test of the frozen core, HSE06's shifts between gas molecules were set against all-electron ΔSCF in PySCF: Ga 2p was, on average over 2 shifts, 0.08 eV (5%) too large. Each value is one atom's, in one small model, and atoms of one bonding differ by a few tenths of an eV in a glass. The core is frozen but for the hole."}], "members": [{"member": "0%: a dangling bond on N, backed by three Ga (built at H174), 1.0 Å into the GaN from interface 2: Ga26, 1.9 Å from the defect's centre, with bonds to four N", "HSE06": -0.12}, {"member": "25%: a dangling bond on N, backed by three Ga (built at H174), 1.0 Å into the Al₀.₂₅Ga₀.₇₅N from interface 2: Ga27, 1.9 Å from the defect's centre, with bonds to four N", "HSE06": -0.11}]}]}